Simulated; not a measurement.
{"formula": "Ba3Gd2O5Br2", "space_group": "I4/mmm", "property": "effective masses", "method": {"name": "r²SCAN without spin–orbit coupling or phonons, as the bare bands' conductivity masses, averaged over each edge's carriers at 300 K", "program": "The DFT code and BoltzTraP2 26.3.1", "known_error": "We have no test on magnets, whose masses depend strongly on the functional."}, "notes": ["A carrier's mass is the harmonic mean over directions.", "The distance to the next band is the least at one k-point, among the states within 0.1 eV of the edge.", "Spin–orbit coupling on its heavy atoms can change the masses markedly.", "The moments are held in their order, which a real crystal may have lost at 300 K. Another order, even of nearly the same energy, can halve or double a heavy mass.", "Values are capped at 50 mₑ. A heavier mass is only rough, and the interpolation's noise can make it far too light.", "The remaining notes are on the crystal's structure and ground state.", "The gap in r²SCAN is typically 20 to 30% too narrow, by our tests.", "r²SCAN can choose the wrong magnetic order, or give one to a crystal that really has none."], "values": {"electron_mass_mₑ": 0.74, "electron_masses_by_direction_mₑ": {"in the ab plane": 0.56, "along c": 2.0}, "electron_density_of_states_mass_mₑ": 0.78, "effective_density_of_conduction_states_at_300_K_per_cm3": 1.7e+19, "distance_to_the_next_conduction_band_of_its_spin_eV": 0.18, "hole_mass_mₑ": 1.7, "hole_masses_by_direction_mₑ": {"in the ab plane": 1.1, "along c": "over 50"}, "hole_density_of_states_mass_mₑ": 6.5, "effective_density_of_valence_states_at_300_K_per_cm3": 4.2e+20, "distance_to_the_next_valence_band_of_its_spin_eV": 0.0}, "structure": {"cell": {"a": 4.494, "c": 25.901}, "sites": [["Ba", "2a", 0, 0, 0], ["Ba", "4e", 0, 0, 0.1564], ["Gd", "4e", 0, 0, 0.4166], ["O", "2b", 0, 0, 0.5], ["O", "8g", 0, 0.5, 0.0943], ["Br", "4e", 0, 0, 0.2944]], "relaxed_in": "r²SCAN", "starting_structure": "a calculated one, made by putting other elements into a structure from the Materials Project or the Crystallography Open Database and relaxing it with the learned potential PET-OMat"}, "ground_state": {"method": "r²SCAN", "program": "dft", "energy_above_hull_meV_per_atom": 24, "magnetic_order": "antiferromagnetic"}, "notes_on_the_results": {"notes": ["Holes: 1.13 mₑ in the ab plane and 270 along c, with a harmonic mean of 1.69. Their density-of-states mass, with all bands and valleys, is 6.53 mₑ. Two bands of one spin meet at the edge, to within 5 meV.", "The magnetic cell is twice as large as the crystal's primitive cell. That folds the bands, so the next band can be the same one, brought from another wavevector."]}, "run_times": {"this_property": ["r²SCAN single point with band energies, 7 runs (24 atoms, 72 k-points, spin-polarised): from 24 s (bands at 1 k-point) to 3.4 min (bands at 320 k-points) on 16 vCPUs (Intel Xeon), summing to 14 min.", "BoltzTraP2, band interpolation and Boltzmann transport (24 atoms, 16 bands, 608 irreducible k-points): 14 s on 4 vCPUs (AMD EPYC).", "Together these used 3.8 vCPU-hours."]}}